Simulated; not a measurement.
{"material": "amorphous Nb₆₇Ta₁₄Ga₁₀Ti₉ oxide", "family": "optical oxide films and glasses", "design": {"base": "Nb", "second": "Ti", "second_percent": 9, "third": "Ga", "third_percent": 10, "fourth": "Ta", "fourth_percent": 14}, "nominal_atomic_percent": {"Ga": 2.98, "Nb": 19.97, "O": 70.19, "Ta": 4.17, "Ti": 2.68}, "method": "One cell of this glass, which learned potentials quenched from the melt and DFT then relaxed. One cell's values scatter about the glass's. Springs kept the hot anions from pairing. So fast a quench leaves more disorder than a real glass has, and the composition may really crystallise or unmix. VASP then calculated the cells in r²SCAN+rVV10 at one k-point, without spin. A cell counts as relaxed if no force is over 0.15 eV/Å. A learned potential proposes how the ions follow a strain or a field, and directions in which it slides are pinned. That can leave one cell's modulus a fifth too high. The moduli are Voigt's averages, an upper bound. Neighbours are counted within 1.32 times the cation's usual distance to its three nearest anions, and their means are over the cations. The mean bond length averages each kind of bond's median. The formation energy is from the elements' crystals and molecules, whose runs had their own cutoff and k-meshes, with no correction. The electrons' responses are plain r²SCAN's. The spectrum is of independent electrons on a finer mesh, with the empty bands raised by HSE06's shift. Tauc's line is fitted where α is 30,000 to 200,000 per cm, and no gap is given where it ends well below the cells' lowest transitions. The index is at 633 nm, from ε∞ in a finite field, with that spectrum's dispersion.", "check_against_measurements": {"summary": "Against measurements on dense films and bulk glasses of oxides and oxynitrides, this method's mean error, and its root-mean-square error in a change, were: density 1% low and 5% (45 cases); Young's modulus 18% low and 21% (29 cases); index 1% high and 3% (34 cases); dielectric constant κ 3% low and 37% (76 cases); Tauc gap 13% low and 23% (31 cases, and 1 with no value). Over amorphous materials of all sorts, they were 1% high and 2% for 50 bond lengths, and 1% high and 13% for 53 coordination numbers. No formation energy or thermal conductivity was compared.", "properties": {"density": {"bar": "met", "least_change_taken_as_resolved": "12%"}, "Young's modulus": {"bar": "missed, with an error in a change of 21% (23% among films), against a bar of 11% and 64% for predicting no change", "least_change_taken_as_resolved": "26%"}, "refractive index": {"bar": "missed, with an error in a change of 4.1% among films, against a bar of 3.5% and 19% for predicting no change", "least_change_taken_as_resolved": "7%"}, "dielectric constant κ": {"bar": "missed, with an error in a change of 37% (45% among films), against a bar of 15% and 90% for predicting no change", "least_change_taken_as_resolved": "57%"}, "Tauc gap": {"bar": "missed, with an error in a change of 23%, against a bar of 9% and 39% for predicting no change", "least_change_taken_as_resolved": "26%"}, "mean bond length": {"bar": "missed, with an error in a change of 2.7% among films, against a bar of 2% and 22% for predicting no change", "least_change_taken_as_resolved": "4%"}, "mean coordination number": {"bar": "missed, with an error in a change of 13% (15% among films), against a bar of 10% and 69% for predicting no change", "least_change_taken_as_resolved": "17%"}}}, "atoms_in_the_cell": {"Ga": 3, "Nb": 21, "O": 73, "Ta": 4, "Ti": 3}, "density_g_per_cm3": 4.659, "youngs_modulus_gpa": 80.62, "mean_coordination": 5.581, "mean_bond_length_angstrom": 1.962, "formation_energy_ev_per_atom": -2.834, "bulk_modulus_gpa": 57.427, "shear_modulus_gpa": 31.84, "failures": [], "structure_from_the_learned_potential": {"cubic_cell_side_angstrom": 11.456, "positions_angstrom": {"Ga": [[0.488, 1.228, 6.312], [3.105, 7.272, 0.755], [5.744, 5.688, 5.349]], "Nb": [[5.347, 7.699, 8.221], [6.537, 10.672, 8.866], [7.871, 10.205, 0.448], [1.213, 0.73, 9.469], [2.208, 4.684, 9.932], [4.107, 10.406, 10.896], [2.879, 5.934, 6.679], [9.191, 4.883, 1.015], [5.374, 0.045, 2.749], [6.133, 9.462, 5.673], [8.507, 1.626, 2.557], [7.521, 2.192, 10.773], [8.666, 11.421, 5.928], [5.641, 1.573, 6.15], [2.292, 0.688, 3.148], [11.049, 10.651, 1.281], [11.427, 4.656, 5.165], [10.582, 3.315, 8.889], [8.479, 3.66, 5.678], [10.181, 7.914, 11.267], [4.701, 2.353, 9.548]], "O": [[0.055, 8.802, 0.807], [6.624, 10.33, 2.002], [1.803, 6.125, 1.4], [3.364, 8.829, 11.301], [10.998, 3.849, 1.273], [9.05, 5.67, 2.514], [7.123, 4.721, 6.138], [5.417, 2.534, 7.76], [0.295, 2.02, 7.992], [2.533, 4.651, 8.07], [4.077, 11.194, 1.138], [5.929, 11.282, 4.569], [2.809, 2.1, 9.475], [2.56, 10.979, 9.938], [7.99, 9.728, 5.304], [8.598, 0.451, 3.913], [8.518, 8.309, 0.52], [1.977, 9.56, 5.118], [6.717, 9.03, 7.617], [6.498, 3.623, 9.956], [1.786, 3.666, 0.138], [7.584, 5.577, 0.084], [9.825, 10.473, 11.051], [5.89, 6.391, 9.36], [8.633, 3.063, 3.8], [1.743, 0.861, 4.88], [0.977, 5.745, 6.274], [9.631, 3.647, 7.261], [6.497, 11.325, 6.915], [5.33, 8.678, 4.135], [7.926, 1.802, 6.137], [7.937, 9.716, 9.871], [5.03, 9.213, 9.298], [5.566, 1.728, 11.086], [0.745, 0.336, 0.091], [7.551, 0.903, 9.435], [10.288, 8.313, 9.427], [0.214, 4.696, 9.345], [5.627, 3.952, 1.172], [9.654, 5.136, 5.149], [2.391, 6.364, 10.416], [5.871, 7.303, 6.262], [1.726, 0.084, 7.372], [4.144, 4.21, 10.237], [9.393, 10.298, 1.978], [3.968, 0.944, 6.051], [10.353, 6.11, 11.396], [4.289, 9.741, 6.363], [8.285, 3.127, 1.054], [5.723, 5.108, 3.637], [6.125, 10.509, 11.028], [3.004, 8.186, 2.424], [0.617, 4.934, 3.486], [4.924, 0.269, 9.147], [3.629, 10.733, 3.627], [9.105, 3.18, 10.033], [11.293, 11.005, 9.006], [0.975, 10.891, 2.593], [3.083, 7.027, 5.047], [4.732, 6.439, 0.525], [0.02, 2.174, 10.319], [4.021, 1.679, 2.93], [8.019, 0.714, 0.64], [10.458, 0.253, 5.849], [10.341, 1.257, 1.72], [0.139, 2.875, 5.428], [8.853, 10.725, 7.722], [1.456, 2.172, 2.201], [6.457, 1.679, 2.532], [3.531, 7.27, 7.837], [3.319, 4.154, 2.748], [4.246, 4.89, 6.097], [5.705, 2.767, 4.743]], "Ta": [[3.372, 8.641, 4.12], [1.638, 4.422, 1.939], [5.798, 5.229, 11.102], [5.122, 3.485, 2.903]], "Ti": [[2.812, 10.876, 6.089], [0.186, 2.178, 0.742], [9.756, 10.068, 9.189]]}}, "structure_relaxed_by_dft": {"cubic_cell_side_angstrom": 11.435, "positions_angstrom": {"Ga": [[0.436, 1.245, 6.274], [3.103, 7.244, 0.727], [5.702, 5.664, 5.322]], "Nb": [[5.316, 7.668, 8.204], [6.57, 10.639, 8.853], [7.86, 10.17, 0.468], [1.219, 0.761, 9.414], [2.23, 4.64, 9.921], [4.112, 10.401, 10.86], [2.837, 5.884, 6.647], [9.218, 4.875, 1.009], [5.367, 0.027, 2.739], [6.107, 9.429, 5.66], [8.524, 1.589, 2.523], [7.52, 2.224, 10.764], [8.632, 11.387, 5.929], [5.633, 1.558, 6.133], [2.289, 0.718, 3.163], [11.031, 10.655, 1.309], [11.321, 4.619, 5.168], [10.555, 3.368, 8.838], [8.424, 3.661, 5.633], [10.183, 7.932, 11.269], [4.707, 2.344, 9.517]], "O": [[0.058, 8.794, 0.877], [6.62, 10.281, 2.011], [1.795, 6.093, 1.366], [3.359, 8.837, 11.296], [10.993, 3.851, 1.322], [9.061, 5.69, 2.492], [7.064, 4.697, 6.152], [5.41, 2.545, 7.731], [0.297, 2.084, 7.931], [2.601, 4.609, 8.08], [4.094, 11.184, 1.139], [5.925, 11.262, 4.57], [2.788, 2.149, 9.456], [2.56, 10.994, 9.921], [7.961, 9.693, 5.308], [8.599, 0.477, 3.954], [8.519, 8.295, 0.587], [1.949, 9.588, 5.128], [6.694, 9.0, 7.594], [6.484, 3.605, 9.879], [1.745, 3.61, 0.148], [7.607, 5.539, 0.061], [9.835, 10.415, 11.056], [5.873, 6.358, 9.337], [8.546, 3.052, 3.766], [1.712, 0.893, 4.895], [0.934, 5.619, 6.336], [9.645, 3.739, 7.199], [6.496, 11.311, 6.892], [5.295, 8.653, 4.111], [7.938, 1.806, 6.162], [7.928, 9.651, 9.888], [5.035, 9.203, 9.28], [5.562, 1.729, 11.064], [0.761, 0.382, 0.093], [7.553, 0.897, 9.448], [10.295, 8.313, 9.416], [0.234, 4.71, 9.33], [5.68, 3.919, 1.144], [9.569, 5.157, 5.064], [2.448, 6.33, 10.373], [5.842, 7.281, 6.244], [1.711, 0.119, 7.402], [4.153, 4.171, 10.296], [9.377, 10.318, 2.023], [3.95, 0.95, 6.026], [10.353, 6.124, 11.371], [4.279, 9.733, 6.348], [8.312, 3.092, 1.054], [5.743, 5.084, 3.605], [6.125, 10.493, 11.012], [2.987, 8.154, 2.424], [0.675, 4.926, 3.551], [4.936, 0.273, 9.114], [3.613, 10.72, 3.618], [9.077, 3.216, 9.995], [11.235, 11.045, 8.994], [1.005, 10.884, 2.585], [3.012, 7.051, 5.069], [4.758, 6.444, 0.52], [11.433, 2.195, 10.261], [4.026, 1.672, 2.93], [8.029, 0.69, 0.629], [10.435, 0.146, 5.922], [10.359, 1.27, 1.72], [11.343, 2.803, 5.309], [8.741, 10.706, 7.77], [1.46, 2.194, 2.237], [6.457, 1.637, 2.482], [3.521, 7.223, 7.806], [3.349, 4.141, 2.7], [4.168, 4.839, 5.982], [5.739, 2.736, 4.712]], "Ta": [[3.345, 8.642, 4.116], [1.628, 4.405, 1.965], [5.808, 5.214, 11.069], [5.144, 3.456, 2.869]], "Ti": [[2.789, 10.867, 6.113], [0.239, 2.192, 0.691], [9.74, 10.05, 9.18]]}}, "run_times": ["melt and quench on the learned potential PET-MAD-S 1.6 (with VASP's single points, to correct its pressure), 6 runs (97 to 104 atoms): 7,212 to 10,035 s each on 4 vCPUs (AMD EPYC).", "r²SCAN+rVV10 relaxation in VASP, 6 runs (97 to 104 atoms): 1,826 to 6,166 s each on 16 vCPUs (AMD EPYC).", "r²SCAN response to a field in VASP, 4 runs (97 to 101 atoms): 1,772 to 3,646 s each on 16 vCPUs (AMD EPYC, Intel Xeon).", "r²SCAN response to a field in VASP (again, by damped steps, as the Born charges had missed their sum rule), 3 runs (97 atoms): 3,433 to 6,212 s each on 16 vCPUs (AMD EPYC, Intel Xeon).", "r²SCAN+rVV10 force constants in VASP, 4 runs (97 to 101 atoms): 1,292 to 2,067 s each on 16 vCPUs (AMD EPYC, Intel Xeon).", "r²SCAN+rVV10 elastic constants in VASP, 5 runs (97 to 104 atoms): 2,087 to 3,314 s each on 16 vCPUs (AMD EPYC, Intel Xeon).", "HSE06 levels in VASP, 4 runs (97 to 101 atoms): 262 to 515 s each on 16 vCPUs (AMD EPYC, Intel Xeon).", "r²SCAN optical spectrum in VASP, 4 runs (97 to 101 atoms): 1,072 to 1,886 s each on 16 vCPUs (AMD EPYC).", "r²SCAN+rVV10 elastic constants in VASP, with no result: 2,626 s on 16 vCPUs (AMD EPYC)."]}